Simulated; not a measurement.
{"formula": "Ta4Zn3", "space_group": "P6/mmm", "property": "surface energy and work function", "of": {"face": "(1 0 -1 0)", "terminations": ["Ta, with 2 Zn at 0.72 Å beneath it as cut", "Ta2Zn, with Ta at 1.45 Å beneath it as cut"]}, "method": {"name": "r²SCAN on a slab", "program": "dft", "known_error": "In our r²SCAN tests, work functions were 0.2 eV too low on average and up to 0.7 (37 faces of 16 crystals), and five elements' mean surface energies within 21% of measurement; compounds' are untested."}, "notes": ["The surface stress is rough: in our test on one face of a metal, it went from 0.8 to 1.9 N/m with the mesh and the thickness.", "The cut breaks 27.3 Ta–Ta (2.90 to 3.14 Å), 23.4 Ta–Zn (2.84 to 2.93 Å) and 7.8 Zn–Zn (2.51 Å) bonds per nm², for the two new faces together.", "The slab's two sides differ, so its energy and stress are their means, and any pair of numbers is in the order of the terminations.", "The slab is bare and stoichiometric. A learned potential (PET-OMat) chose its cut and starting positions, from which r²SCAN relaxed it, with its middle held. A reconstruction may have been missed, and no other thickness was tried.", "The values leave out spin–orbit coupling."], "structure": {"cell": {"a": 5.019, "c": 5.1}, "sites": [["Ta", "2c", "1/3", "2/3", 0], ["Ta", "2e", 0, 0, 0.2392], ["Zn", "3g", 0.5, 0, 0.5]], "relaxed_in": "r²SCAN", "starting_structure": "a calculated one, made by putting other elements into a structure from the Materials Project or the Crystallography Open Database and relaxing it with the learned potential PET-OMat", "slab": {"atoms": 28, "thickness_A": 17.4, "surface_cell": {"a": 5.02, "b": 5.1, "gamma": 90.0}}}, "values": {"mean_surface_energy_J_per_m2": 2.59, "work_function_eV": [3.93, 4.31], "mean_tensile_surface_stress_averaged_over_directions_N_per_m": 1.6, "outer_atoms_move_out_from_slab_middle_A": [{"Ta": -0.33}, {"Ta": -0.16, "Zn": 0.11}]}, "ground_state": {"method": "r²SCAN", "program": "dft", "energy_above_hull_meV_per_atom": 0, "magnetic_order": "none"}, "notes_on_the_results": {"notes": ["Another cut of this face gives 2.64 J/m², as the mean of its two sides."]}, "run_times": {"this_property": ["The learned potential PET-OMat, first guess at the structure, which DFT may not use (7 atoms): 11 s on 4 vCPUs (AMD EPYC).", "The learned potential PET-OMat, screening and relaxations of candidate slabs, 3 runs (at most 112 atoms): from 28 s (1 face) to 3.9 min (12 faces) on 16 vCPUs, summing to 5.1 min.", "r²SCAN relaxation in a fixed cell, 5 runs (cell with vacuum): from 25 s (21 atoms, 64 k-points, 6 steps) to 1.9 min (56 atoms, 24 k-points, 6 steps) on 16 vCPUs (Intel Xeon), summing to 7.1 min.", "r²SCAN single point, 4 runs: from 16 s (7 atoms, 1,573 k-points) to 4.0 min (7 atoms, 2,420 k-points) on 4 vCPUs (Intel Xeon), summing to 7.2 min.", "r²SCAN single point, 6 runs: from 38 s (14 atoms, 960 k-points) to 1.7 min (56 atoms, 64 k-points, cell with vacuum) on 16 vCPUs (Intel Xeon), summing to 7.0 min.", "Together these used 5.6 vCPU-hours.", "These runs were for 5 cuts of its faces together."]}}